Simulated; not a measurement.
{"formula": "MgMnGa4Se8", "space_group": "P-4", "property": "surface energy and band edges", "of": {"face": "(1 1 0)", "terminations": ["half a plane of Ga2Se4, with MgMnGa2Se4 at 2.01 Å beneath it as cut", "half a plane of Ga2Se4, with MgMnGa2Se4 at 2.01 Å beneath it as cut"]}, "method": {"name": "r²SCAN+rVV10 on a slab, with HSE06 for the band edges that are marked so", "program": "dft", "known_error": "Magnets with a gap are untested, and on ten faces of other crystals ionisation energies were on average 0.8 eV too low in r²SCAN and 0.4 eV off in HSE06, and up to 1.7 and 1.1 too low."}, "notes": ["The slab was started in the crystal's magnetic order, and no other was tried at the face.", "The band edges are the crystal's own, and leave out the face's states in the gap, which either side may hold.", "The moments are sizes, for each element's outermost atoms, however deep those lie. Each is within a sphere whose radius is about 0.4 of its atom's shortest bond, so a change in that bond at the face changes the value by that alone.", "The cut leaves half of one plane on each side, and a face that ends in a whole plane can have very different values.", "The cut breaks 4.6 Ga–Se (2.41 to 2.42 Å), 1.2 Mg–Se (2.57 Å) and 1.2 Mn–Se (2.54 Å) bonds per nm², for the two new faces together.", "The slab's two sides end in the same planes, but their atoms may lie differently, so its energy and stress are their means, and any pair of numbers has one for each.", "The slab's atoms weren't shaken in DFT, so any distortion that orders the orbitals at the face may have been missed. In our tests with a U on six faces whose ions have a choice of orbitals, shaking lowered two surface energies, by 12 and 23%.", "The slab is bare and stoichiometric. A learned potential (PET-OMat) chose its cut and starting positions, from which r²SCAN+rVV10 relaxed it, with its middle held. A reconstruction may have been missed.", "The remaining notes are on the crystal's structure and ground state.", "Without a U, the gap in r²SCAN+rVV10 of a compound with moments on an open d shell can be several times too narrow.", "r²SCAN+rVV10 can choose the wrong magnetic order, or give one to a crystal that really has none."], "caution": "Some of these results are doubtful; see the notes after them.", "structure": {"cell": {"a": 5.685, "c": 10.767}, "sites": [["Mg", "1a", 0, 0, 0], ["Mn", "1d", 0.5, 0.5, 0.5], ["Ga", "1b", 0, 0, 0.5], ["Ga", "1c", 0.5, 0.5, 0], ["Ga", "2g", 0, 0.5, 0.2508], ["Se", "4h", 0.2327, 0.2484, 0.634], ["Se", "4h", 0.2537, 0.73, 0.8636]], "relaxed_in": "r²SCAN+rVV10", "starting_structure": "a calculated one, made by putting other elements into a structure from the Materials Project or the Crystallography Open Database and relaxing it with the learned potential PET-OMat", "slab": {"atoms": 140, "thickness_A": 20.1, "surface_cell": {"a": 13.44, "b": 13.44, "gamma": 106.5}}}, "values": {"mean_surface_energy_J_per_m2": 0.73, "ionisation_energy_eV": [6.68, 6.63], "electron_affinity_eV": [4.47, 4.42], "ionisation_energy_hse06_eV": [7.09, 7.06], "electron_affinity_hse06_eV": [4.24, 4.22], "filled_surface_states_above_valence_top_eV": 0.88, "mean_tensile_surface_stress_averaged_over_directions_N_per_m": 0.4, "outer_atoms_move_out_from_slab_middle_A": [{"Se": {"least": -0.03, "greatest": 0.09}, "Ga": -0.37}, {"Se": {"least": -0.11, "greatest": 0.1}, "Ga": -0.39}], "moment_within_spheres_of_topmost_atoms_μB": [{"Mn": 4.33}, {"Mn": 4.18}], "their_moment_within_spheres_in_the_crystal_μB": [{"Mn": 4.28}, {"Mn": 4.28}]}, "ground_state": {"method": "r²SCAN+rVV10", "program": "dft", "energy_above_hull_meV_per_atom": 0, "magnetic_order": "antiferromagnetic"}, "notes_on_the_results": {"notes": ["Relaxing moves Mn atoms by up to 1.6 Å, so the values are of a face that has rearranged, and may no longer end as it was cut.", "Another cut of this face, which the learned potential puts about as low or lower, wasn't calculated to the end or failed a check."]}, "run_times": {"this_property": ["The learned potential PET-OMat, first guess at the structure, which DFT may not use (28 atoms): 9 s on 4 vCPUs (AMD EPYC).", "The learned potential PET-OMat, screening and relaxations of candidate slabs, 5 runs: from 80 s (at most 96 atoms, 1 face) to 3.0 min (at most 96 atoms, 7 faces) on 16 vCPUs (AMD EPYC), summing to 10 min.", "r²SCAN+rVV10 single point, 26 runs (spin-polarised): from 15 s (28 atoms, 24 k-points) to 6.2 min (84 atoms, 8 k-points, cell with vacuum) on 16 vCPUs, summing to 70 min.", "r²SCAN+rVV10 single point, 5 runs (spin-polarised, cell with vacuum): from 8.2 min (140 atoms, 20 k-points) to 27 min (84 atoms, 50 k-points) on 32 vCPUs, summing to 86 min.", "r²SCAN+rVV10 relaxation in a fixed cell, 8 runs (spin-polarised, cell with vacuum): from 67 s (56 atoms, 4 k-points, 5 steps) to 14 min (140 atoms, 4 k-points, 10 steps) on 16 vCPUs (AMD EPYC), summing to 37 min.", "r²SCAN+rVV10 single point with band energies, 5 runs (spin-polarised): from 13 s (28 atoms, 12 k-points, bands at 1 k-point) to 21 min (140 atoms, 4 k-points, bands at 14 k-points, cell with vacuum) on 16 vCPUs (AMD EPYC), summing to 70 min.", "HSE06 single point with band energies (28 atoms, 12 k-points, bands at 3 k-points, spin-polarised): 1.8 min on 32 vCPUs (AMD EPYC).", "HSE06 single point, 4 runs (spin-polarised, cell with vacuum): from 4.5 min (56 atoms, 2 k-points) to 11 min (84 atoms, 2 k-points) on 16 vCPUs (AMD EPYC), summing to 29 min.", "Together these used 104 vCPU-hours.", "These runs were for 7 cuts of its faces together."]}}